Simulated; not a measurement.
{"material": "amorphous HfAl₂O₅", "defect": "interstitial H", "method": "These results are calculated by density functional theory, in the hybrid HSE06 unless a key names another functional. The film is modelled by 6 periodic cells, with no surface, which were chosen from 8 for a low energy and a wide gap. First the learned potential PET-MAD-S 1.6 quenched them from the melt at about 70 K/ps, with springs to keep hot anions from pairing. r²SCAN then aged each by keeping whichever of over 100 local disturbances lowered it, and r²SCAN+rVV10 relaxed it to zero stress. Plain r²SCAN then relaxed its atoms once more. Each site is a random hollow of a cell. The film only relaxes about the defect, and isn't melted or annealed with it, so an impurity that was there during growth may be bonded otherwise. The search can move the defect by a bond or more, and to another place at each charge. Our plane-wave PAW DFT code relaxed each charge at fixed volume and spin, first in r²SCAN (500 eV) from distorted starts and from the neighbouring charges' structures, and then in HSE06 (450 eV) from the best of those, at the k-point (¼, ¼, ¼), with Γ too for the band edges. Spin–orbit coupling and zero-point motion are left out. Charged cells have Kumagai and Oba's correction, and vertical levels that of Gake et al., both in our own code, with the film's dielectric constants from perturbation theory in r²SCAN, at Γ in one to three of its cells.", "known_error": "In our tests, mostly on vacancies, H and main-group guests in oxides and nitrides, a site's thermodynamic level in HSE06 moved by 0.05 eV in VASP at the same structures (root mean square), by 0.2 in a cell four times as large, and by 0.2 with 60% more starts, which moved a mean of six sites by 0.1. Most hardly moved, and a few by 1 eV or more. Those starts moved HSE06's vertical levels by 0.4 eV, and formation energies in both HSE06 and r²SCAN by 0.2, apart from two sites in Si₃N₄. Where we compared them, HSE06's gaps of such cells lay from about 1.5 eV under measured ones (SiO₂ and AlN) to about 1 over (Nb₂O₅), so whether a level near an edge is in a real film's gap isn't settled.", "check_against_measurements": "In HSE06, eleven vertical levels in amorphous oxides were 0.9 eV from measured absorption, photoemission and detrapping energies (root mean square), which misses our bar of 0.6, though an absorption also has the attraction that these leave out. The error in a change was 1.2 eV, against 2.1 for predicting none. HSE06's thermodynamic levels in two silicate glasses failed against redox potentials in melts: under 80% of pairs were in order, and changes were worse than predicting none. A melt compensates each charge and these cells don't, and the errors follow the defect's charge, by about 1 eV for each unit.", "definitions": "A level is the Fermi level at which two relaxed charges are equal in energy, whatever barrier lies between them. A vertical level keeps the atoms of its first charge, and has no attraction between electron and hole. Each method's edges are its own highest filled and lowest empty levels of the same cell with nothing added. They can be tail states, and they and the film's own traps can lie on the miscoordinated atoms that a fast quench leaves. U is the level at which a charge gains an electron less that at which it loses one. It is given only at sites where every carrier is on or beside the defect, so its mean needn't be the difference of the mean levels. A carrier counts as spread if under about half of it lies in a sphere of 15 atoms' volume. So small a cell can't hold a shallow, hydrogen-like state. A state with no unpaired electron is spin-restricted. Each method has its own state of each charge, which is the lowest that it found, except that one with a spread carrier has to be 0.7 eV lower to count, and one with a carrier trapped elsewhere 0.5 eV. Charges that weren't tried can be lower, as the film itself can trap further carriers. A bond is any contact within 0.45 Å of the covalent radii's sum that no third atom bridges at over 80°. Formation energies have the Fermi level at the method's own valence edge, and exchange atoms with H₂ molecules. They leave out what the glass itself gained, where undoing the defect shows a gain. An atom's spin or share is that in its Voronoi cell.", "charges_tried": ["+1", "0", "−1"], "site": "11 of 12", "place_angstrom": [1.17, 8.18, 3.86], "the_host_cells_atoms_by_number_of_bonds_in_r2scan": {"Al": {"4": 15, "5": 12, "6": 1}, "Hf": {"5": 1, "6": 10, "7": 3}, "O": {"2": 6, "3": 56, "4": 8}}, "structure_before_relaxing_made_from_the_r2scan_host": {"lattice_angstrom": [[10.618, 0.159, -0.004], [0.159, 11.308, 0.23], [-0.005, 0.229, 10.898]], "positions_angstrom": {"Al1": [0.99, 9.96, 5.15], "Al2": [2.52, 11.26, 3.13], "Al3": [4.6, 9.72, 4.42], "Al4": [9.24, 10.96, 9.61], "Al5": [4.25, 2.27, 3.97], "Al6": [3.45, 5.4, 7.94], "Al7": [0.37, 10.29, 1.71], "Al8": [7.95, 9.86, 1.03], "Al9": [1.33, 5.86, 6.26], "Al10": [2.02, 4.98, 10.68], "Al11": [8.77, 0.58, 6.3], "Al12": [4.76, 6.37, 10.6], "Al13": [8.96, 1.45, 0.62], "Al14": [5.3, 5.09, 2.77], "Al15": [1.32, 0.73, 10.4], "Al16": [6.18, 1.04, 2.01], "Al17": [0.28, 8.64, 10.12], "Al18": [4.34, 3.21, 1.13], "Al19": [1.11, 1.17, 5.49], "Al20": [1.08, 3.37, 8.15], "Al21": [9.32, 8.65, 3.55], "Al22": [3.36, 9.65, 9.55], "Al23": [10.14, 5.83, 8.77], "Al24": [3.46, 7.29, 4.1], "Al25": [6.49, 0.38, 4.96], "Al26": [2.28, 7.64, 0.85], "Al27": [2.99, 8.5, 6.92], "Al28": [2.62, 1.19, 8.22], "Hf29": [7.99, 7.47, 10.2], "Hf30": [9.93, 8.75, 7.07], "Hf31": [6.82, 5.94, 7.63], "Hf32": [9.13, 1.92, 3.62], "Hf33": [6.51, 9.34, 7.4], "Hf34": [1.32, 2.82, 2.35], "Hf35": [6.52, 7.05, 4.59], "Hf36": [5.72, 0.67, 9.84], "Hf37": [5.57, 2.73, 7.17], "Hf38": [8.48, 2.88, 8.6], "Hf39": [5.12, 9.12, 1.51], "Hf40": [1.18, 5.87, 3.1], "Hf41": [9.1, 4.32, 5.71], "Hf42": [8.8, 5.41, 2.33], "O43": [9.84, 7.03, 2.91], "O44": [-0.4, 8.75, 5.03], "O45": [10.76, 5.18, 5.09], "O46": [4.16, 9.29, 8.01], "O47": [4.97, 4.94, 0.99], "O48": [6.89, 5.74, 3.03], "O49": [3.45, 5.52, 9.72], "O50": [10.42, 11.64, 10.9], "O51": [6.49, 10.65, 1.79], "O52": [8.18, 5.79, 0.59], "O53": [8.33, 10.14, 6.82], "O54": [2.52, 7.51, 2.63], "O55": [5.89, 7.5, 6.52], "O56": [1.64, 2.17, 9.41], "O57": [6.76, 1.24, 6.45], "O58": [10.59, 6.75, 7.27], "O59": [5.05, 4.78, 7.62], "O60": [10.23, 1.65, 1.87], "O61": [4.64, 5.96, 4.13], "O62": [2.31, 4.28, 3.22], "O63": [3.49, 8.68, 5.24], "O64": [6.07, 6.77, 9.51], "O65": [2.81, 6.82, 7.22], "O66": [4.97, 3.37, 2.82], "O67": [10.62, 11.42, 5.97], "O68": [7.7, 8.43, 4.06], "O69": [5.77, 10.23, 5.6], "O70": [8.99, 0.97, 8.14], "O71": [7.84, 5.96, 5.76], "O72": [7.95, 7.96, 8.06], "O73": [8.13, 0.37, 4.42], "O74": [9.1, 2.97, 10.39], "O75": [4.14, 7.57, 0.55], "O76": [10.39, 9.83, 8.73], "O77": [0.83, 8.78, 0.91], "O78": [2.26, -0.05, 4.84], "O79": [2.14, 8.4, 9.92], "O80": [8.38, 5.52, 8.87], "O81": [8.55, 3.84, 3.77], "O82": [9.14, 2.3, 5.74], "O83": [1.06, 10.2, 3.36], "O84": [5.16, 8.28, 3.45], "O85": [6.88, 8.38, 0.8], "O86": [0.81, 4.68, 9.48], "O87": [9.29, 9.92, 2.24], "O88": [1.63, 1.9, 6.98], "O89": [1.64, 6.0, 0.91], "O90": [4.33, 1.43, 8.38], "O91": [7.76, 1.75, 1.97], "O92": [5.18, 1.71, 0.68], "O93": [10.57, 4.48, 2.12], "O94": [4.48, 10.43, 10.74], "O95": [1.75, 0.12, 1.15], "O96": [4.0, 10.35, 2.89], "O97": [7.82, 0.41, 10.65], "O98": [10.08, 7.26, 9.83], "O99": [0.55, 2.11, 4.11], "O100": [2.31, 11.07, 9.36], "O101": [10.04, 3.94, 7.63], "O102": [2.12, 4.47, 7.22], "O103": [8.93, 9.39, 10.57], "O104": [7.35, 3.9, 7.08], "O105": [2.63, 3.32, 0.68], "O106": [5.53, 1.03, 3.66], "O107": [4.38, 2.61, 5.63], "O108": [2.01, 6.57, 4.81], "O109": [2.95, 1.66, 2.95], "O110": [6.58, 10.49, 9.0], "O111": [6.56, 2.34, 9.05], "O112": [1.36, 9.09, 6.71], "H113": [1.17, 8.18, 3.86]}}, "gap_in_hse06_ev": 5.74, "gap_in_r2scan_ev": 4.64, "levels": [{"charges": "+1/0", "above_valence_edge_in_hse06_ev": 5.71, "below_conduction_edge_in_hse06_ev": 0.03, "above_valence_edge_in_r2scan_ev": 4.74}, {"charges": "0/−1", "above_valence_edge_in_hse06_ev": 2.58, "below_conduction_edge_in_hse06_ev": 3.16, "above_valence_edge_in_r2scan_ev": 1.71}, {"charges": "+1/−1", "above_valence_edge_in_hse06_ev": 4.15, "below_conduction_edge_in_hse06_ev": 1.6, "above_valence_edge_in_r2scan_ev": 3.23}], "vertical_levels": [{"from_charge": "0", "to_charge": "+1", "above_valence_edge_in_hse06_ev": 3.07, "below_conduction_edge_in_hse06_ev": 2.67}, {"from_charge": "−1", "to_charge": "0", "above_valence_edge_in_hse06_ev": 0.14, "below_conduction_edge_in_hse06_ev": 5.6}], "u_by_charge_in_hse06_ev": {"0": -3.12}, "states_in_hse06": [{"charge": "+1", "unpaired_electrons": 0, "carriers": "on or beside the defect", "lowest_of_the_charges_tried_at_fermi_levels": "below 4.15 eV", "formation_energy_in_hse06_ev": -3.37, "formation_energy_in_r2scan_ev": -2.47, "correction_included_in_hse06_ev": 0.17, "bonds_of_the_added_H": "O at 0.99 Å", "unpaired_electrons_tried_in_either_method": [0], "starts": {"HSE06": 1, "r²SCAN": 26}, "largest_force_ev_per_angstrom": 0.043, "relaxed_positions_of_atoms_that_moved_over_0.15_angstrom": {"Al2": [2.59, 11.19, 3.26], "Al3": [4.74, 9.64, 4.43], "Al7": [0.32, 10.43, 1.77], "Al11": [8.77, 0.61, 6.57], "Al12": [4.73, 6.4, 10.42], "Al14": [5.31, 5.1, 2.61], "Al21": [8.89, 9.65, 3.94], "Al22": [3.41, 9.48, 9.62], "Al24": [3.4, 7.32, 3.93], "Hf32": [9.12, 1.72, 3.66], "Hf34": [1.35, 2.48, 2.2], "Hf35": [6.68, 6.95, 4.4], "Hf38": [8.45, 3.12, 8.81], "Hf40": [0.93, 5.44, 3.13], "Hf42": [8.64, 4.71, 1.87], "O43": [9.61, 6.31, 2.68], "O44": [-0.52, 8.96, 5.11], "O46": [4.17, 9.14, 8.02], "O48": [6.97, 5.5, 2.92], "O52": [7.97, 5.74, 0.42], "O54": [3.19, 8.01, 2.32], "O55": [6.06, 7.48, 6.36], "O60": [10.18, 1.35, 1.91], "O61": [4.67, 6.09, 3.88], "O62": [2.18, 3.99, 3.23], "O64": [6.09, 6.77, 9.36], "O65": [2.85, 6.74, 6.97], "O68": [8.09, 8.13, 3.82], "O70": [8.99, 1.12, 8.29], "O71": [7.88, 5.83, 5.69], "O73": [8.06, -0.04, 4.23], "O74": [8.9, 3.16, 10.72], "O75": [4.13, 7.73, 0.08], "O79": [1.98, 8.4, 9.92], "O80": [8.47, 5.39, 8.76], "O81": [8.67, 3.67, 3.73], "O82": [8.98, 2.15, 5.65], "O84": [5.58, 8.45, 3.46], "O87": [9.2, 10.14, 2.24], "O89": [1.74, 6.03, 1.08], "O93": [10.6, 4.14, 1.84], "O95": [1.77, 0.29, 1.2], "O96": [4.1, 10.4, 3.0], "O99": [0.51, 1.97, 4.07], "O101": [10.05, 3.71, 7.55], "O108": [1.9, 6.6, 4.49], "H113": [-1.52, 6.9, 3.1]}}, {"charge": "0", "unpaired_electrons": 1, "carriers": "on or beside the defect", "formation_energy_in_hse06_ev": 2.33, "formation_energy_in_r2scan_ev": 2.28, "bonds_of_the_added_H": "O at 1.00 Å", "atoms_with_most_spin": [{"atom": "H113", "spin": 0.3}, {"atom": "Hf35", "spin": 0.22, "from_the_added_atom_angstrom": 2.8, "bonds": "O at 2.04, O at 2.07, O at 2.10, O at 2.16, O at 2.17, O at 2.26 Å"}, {"atom": "Al21", "spin": 0.13, "from_the_added_atom_angstrom": 2.7, "bonds": "O at 1.76, O at 1.78, O at 1.87, O at 1.87 Å"}], "other_minima": [{"uncorrected_energy_over_this_in_hse06_ev": -0.38, "unpaired_electrons": 1, "carriers": "some trapped elsewhere in the film"}], "unpaired_electrons_tried_in_either_method": [1], "starts": {"HSE06": 2, "r²SCAN": 33}, "largest_force_ev_per_angstrom": 0.024, "relaxed_positions_of_atoms_that_moved_over_0.15_angstrom": {"Al3": [4.76, 9.72, 4.41], "Al7": [0.15, 10.33, 1.85], "Al11": [8.81, 0.68, 6.6], "Al12": [4.74, 6.42, 10.45], "Al14": [5.36, 5.21, 2.67], "Al17": [0.18, 8.67, 10.24], "Al21": [8.64, 9.57, 4.15], "Al22": [3.37, 9.5, 9.6], "Al24": [3.37, 7.33, 3.97], "Hf32": [9.11, 1.73, 3.68], "Hf33": [6.59, 9.27, 7.25], "Hf34": [1.37, 2.48, 2.2], "Hf35": [6.7, 7.12, 4.54], "Hf38": [8.47, 3.11, 8.83], "Hf40": [0.94, 5.43, 3.14], "Hf42": [8.6, 4.79, 1.97], "O43": [9.63, 6.38, 2.69], "O44": [-0.53, 8.95, 5.03], "O46": [4.08, 9.15, 8.03], "O51": [6.37, 10.75, 1.56], "O52": [7.95, 5.7, 0.44], "O53": [8.44, 10.3, 7.15], "O54": [3.21, 8.03, 2.36], "O60": [10.13, 1.15, 1.97], "O61": [4.72, 6.22, 3.93], "O62": [2.2, 4.01, 3.23], "O63": [3.62, 8.62, 5.14], "O65": [2.83, 6.75, 6.97], "O66": [4.9, 3.53, 2.79], "O68": [7.6, 8.77, 5.35], "O69": [5.6, 10.44, 5.74], "O70": [9.11, 1.17, 8.31], "O73": [8.02, 0.04, 4.29], "O74": [9.03, 3.08, 10.69], "O75": [4.12, 7.72, 0.13], "O77": [0.76, 8.83, 1.04], "O79": [1.98, 8.41, 9.99], "O80": [8.46, 5.4, 8.82], "O81": [8.57, 3.67, 3.78], "O84": [5.78, 8.63, 3.43], "O87": [9.04, 9.97, 2.37], "O89": [1.73, 6.04, 1.12], "O93": [10.55, 4.09, 1.95], "O95": [1.85, 0.5, 1.21], "O99": [0.51, 1.98, 4.04], "O101": [10.06, 3.8, 7.58], "O106": [5.63, 1.19, 3.65], "O108": [1.88, 6.61, 4.51], "O109": [3.01, 1.62, 3.11], "H113": [-1.52, 6.97, 3.1]}}, {"charge": "−1", "unpaired_electrons": 0, "lowest_of_the_charges_tried_at_fermi_levels": "above 4.15 eV", "formation_energy_in_hse06_ev": 4.92, "formation_energy_in_r2scan_ev": 3.99, "correction_included_in_hse06_ev": 0.04, "bonds_of_the_added_H": "Al at 1.70, Hf at 1.98 Å", "unpaired_electrons_tried_in_either_method": [0], "starts": {"HSE06": 1, "r²SCAN": 24}, "largest_force_ev_per_angstrom": 0.047, "relaxed_positions_of_atoms_that_moved_over_0.15_angstrom": {"Al7": [0.15, 10.34, 1.84], "Al11": [8.81, 0.69, 6.57], "Al14": [5.37, 5.23, 2.72], "Al21": [8.62, 9.49, 4.09], "Hf32": [9.1, 1.74, 3.63], "Hf34": [1.38, 2.52, 2.2], "Hf35": [6.74, 7.2, 4.56], "Hf38": [8.48, 3.1, 8.81], "Hf40": [0.95, 5.47, 3.13], "Hf42": [8.71, 5.03, 2.12], "O43": [9.77, 6.44, 2.77], "O44": [-0.54, 8.96, 5.01], "O46": [4.06, 9.16, 8.03], "O51": [6.36, 10.76, 1.53], "O52": [7.98, 5.71, 0.47], "O53": [8.44, 10.34, 7.29], "O54": [3.2, 8.03, 2.39], "O60": [10.14, 1.14, 1.94], "O61": [4.73, 6.25, 3.98], "O62": [2.23, 4.0, 3.22], "O65": [2.82, 6.75, 7.0], "O66": [4.93, 3.54, 2.82], "O68": [7.65, 8.81, 5.5], "O69": [5.59, 10.46, 5.76], "O70": [9.14, 1.19, 8.28], "O73": [8.03, 0.02, 4.3], "O74": [9.12, 2.99, 10.61], "O75": [4.13, 7.72, 0.16], "O79": [1.99, 8.41, 9.99], "O80": [8.46, 5.4, 8.82], "O81": [8.57, 3.69, 3.76], "O84": [5.74, 8.69, 3.49], "O87": [9.04, 10.04, 2.33], "O89": [1.76, 6.04, 1.11], "O93": [10.56, 4.07, 1.94], "O95": [1.85, 0.49, 1.19], "O99": [0.51, 1.95, 4.03], "O106": [5.64, 1.18, 3.66], "O108": [1.9, 6.6, 4.54], "O109": [3.02, 1.62, 3.1], "O110": [6.42, 10.44, 8.95], "O112": [1.34, 9.0, 6.58], "H113": [-2.51, 7.87, 3.39]}}]}